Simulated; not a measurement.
{"material": "amorphous Ge₂₅Se₄₆S₂₉", "family": "infrared chalcogenide glasses", "design": {"base": "Se", "second": "S", "second_percent": 29, "third": "Ge", "third_percent": 25, "fourth": null, "fourth_percent": 0}, "nominal_atomic_percent": {"Ge": 25.0, "S": 29.0, "Se": 46.0}, "method": "A learned potential (a NEP) cooled 6 melts of about 100 atoms (starting temperature 1200 K) at 0.7 K/ps, under 0.3 GPa, and another, PET-MAD, annealed them. r²SCAN+rVV10 then relaxed each glass's atoms and volume at 0 K. The melts were cooled under a load, which was chosen to bring six trial glasses near their measured densities. So fast a quench leaves more disorder than a real glass has, and the composition may really crystallise or unmix. The cells were relaxed in r²SCAN+rVV10 at one k-point, without spin, first by VASP and then more tightly by our DFT code, which moved a cell's atoms by up to 0.40 Å. The density, the neighbours, the spectrum and HSE06's levels are our DFT code's, of the cells as it left them. The moduli, the formation energy and any dielectric constant are VASP's, of the cells as VASP had left them. A cell counts as relaxed if no force is over 0.15 eV/Å. A learned potential proposes how the ions follow a strain or a field, and directions in which it slides are pinned. That can leave one cell's modulus a fifth too high. The moduli are Voigt's averages, an upper bound. Neighbours are counted within 0.4 Å of the sum of their covalent radii but not across four-membered rings, and their means are over the atoms. The mean bond length averages each kind of bond's median. The formation energy is from the elements' crystals and molecules, whose runs had their own cutoff and k-meshes, with no correction. The electrons' responses are plain r²SCAN's. The spectrum is our DFT code's, of independent electrons on a 2×2×2 mesh, with the empty bands raised by HSE06's shift. Tauc's line is fitted where α is 100,000 to 400,000 per cm. The index is at 1550 nm, from that spectrum alone. The index leaves out the defects' absorption, below the Tauc gap or under 0.25 eV in r²SCAN. From that cut up to the foot of the range of Tauc's fit, or to 0.2 eV above the cut if that is higher, ε₂ is capped by a curve of Tauc's form, (1 − cut/E)², which is scaled to meet the spectrum there, so that ε₂ falls to zero with no step. That shape is a choice. The index's standard error holds the cut and the cap still. A nearly gapless cell's index can be a fifth from the others'.", "check_against_measurements": {"summary": "Against measurements on chalcogenide films and glasses, this method's mean error, and its root-mean-square error in a change, were: density 3% low and 4% (32 cases, and 1 with no value); Young's modulus 14% low and 20% (32 cases); index 7% high and 11% (18 cases); dielectric constant κ 4% high and 24% (8 cases, and 2 with no value); Tauc gap 22% low and 29% (27 cases). Over amorphous materials of all sorts, they were 1% high and 2% for 50 bond lengths, and 1% high and 13% for 53 coordination numbers. Between like materials the Tauc gap did no better than predicting no change. There were too few cases to judge dielectric constant κ. No formation energy or thermal conductivity was compared. The check didn't have the cap on the spectrum, or our DFT code's relaxation, spectra and levels, so the errors with those are untested.", "properties": {"density": {"bar": "met", "least_change_taken_as_resolved": "10%"}, "Young's modulus": {"bar": "missed, with an error in a change of 20%, against a bar of 13% and 44% for predicting no change", "least_change_taken_as_resolved": "22%"}, "refractive index": {"bar": "missed, with an error in a change of 11%, against a bar of 3.5% and 22% for predicting no change", "least_change_taken_as_resolved": "13%"}, "mean bond length": {"bar": "missed, with an error in a change of 2.7% among films, against a bar of 2% and 22% for predicting no change", "least_change_taken_as_resolved": "4%"}, "mean coordination number": {"bar": "missed, with an error in a change of 13% (15% among films), against a bar of 10% and 69% for predicting no change", "least_change_taken_as_resolved": "17%"}}, "failed": {"Tauc gap, between like materials": "an error in a change of 29%, against a bar of 9% and 24% for predicting no change"}}, "density_g_per_cm3": {"mean": 3.537, "standard_error": 0.03, "cells": 6}, "youngs_modulus_gpa": null, "refractive_index": {"mean": 2.276, "standard_error": 0.014, "cells": 6}, "static_dielectric_constant": {"mean": 6.873, "standard_error": 0.125, "cells": 4}, "tauc_gap_ev": {"mean": 1.939, "standard_error": 0.045, "cells": 6}, "mean_coordination": {"mean": 2.5, "standard_error": 0.0, "cells": 6}, "mean_bond_length_angstrom": {"mean": 2.306, "standard_error": 0.001, "cells": 6}, "formation_energy_ev_per_atom": {"mean": -0.159, "standard_error": 0.005, "cells": 6}, "reuss_lower_bound_on_youngs_modulus_gpa": null, "neighbours": {"Ge": {"S": {"number": 1.753, "median_distance_angstrom": 2.238}, "Se": {"number": 2.24, "median_distance_angstrom": 2.376}}, "S": {"Ge": {"number": 1.511, "median_distance_angstrom": 2.238}, "S": {"number": 0.034, "median_distance_angstrom": 2.028}, "Se": {"number": 0.448, "median_distance_angstrom": 2.21}}, "Se": {"Ge": {"number": 1.217, "median_distance_angstrom": 2.376}, "S": {"number": 0.283, "median_distance_angstrom": 2.21}, "Se": {"number": 0.507, "median_distance_angstrom": 2.346}}}, "spectrum": {"note": "Near and below the gap it includes the defect states that so fast a quench leaves. There one cell's transition can dominate, and so coarse a mesh can exaggerate it.", "photon_energy_ev": [0.9, 1.4, 1.9, 2.4, 2.9, 3.4, 3.9, 4.4, 4.9], "epsilon_2": [0.0, 0.0, 0.092, 0.586, 2.04, 3.7, 4.705, 4.588, 4.548]}, "each_cells_hse06_gap_between_levels_at_gamma_ev": [1.895, 1.365, 2.04, 2.425, 2.205, 1.736], "hse06_shift_of_the_spectrum_ev": 0.649, "each_cells_refractive_index": [2.325, 2.289, 2.291, 2.256, 2.226, 2.269], "notes_on_the_results": {"why_null": "Values of youngs_modulus_gpa and reuss_lower_bound_on_youngs_modulus_gpa that aren't known to be sound are left out.", "remarks": ["HSE06's highest filled and lowest empty levels at Γ may be a defect's.", "HSE06's shift is how much further apart it puts the six levels on each side of the gap, on average, than r²SCAN does.", "Tauc's line is fitted to the cells' mean r²SCAN spectrum of independent electrons, raised by HSE06's shift, where α is 100,000 to 400,000 cm⁻¹.", "The cells that have a spectrum have a mean density of 3.537 g/cm³.", "The index depends on the place and the shape of its cut. With a linear ramp from 0.2 eV below the cut to 0.2 eV above it, in place of the cap, it would be 2.279."]}, "run_times": ["melt and quench on a learned NEP in LAMMPS, and an anneal on PET-MAD-S 1.6, 6 runs (100 atoms): 1,004 to 1,034 s each on 4 vCPUs (AMD EPYC).", "r²SCAN+rVV10 relaxation in our DFT code, 6 runs (100 atoms): 126 to 388 s each on 8 vCPUs (AMD EPYC, Intel Xeon).", "r²SCAN optical spectrum and HSE06 levels in our DFT code, 6 runs (100 atoms): 149 to 172 s each on 16 vCPUs (AMD EPYC, Intel Xeon)."]}